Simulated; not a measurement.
{"formula": "Mo2Ga2C", "space_group": "P6_3/mmc", "property": "optical response and colour of a metal", "method": {"name": "r²SCAN", "program": "dft", "known_error": "In our tests on 21 metals, its reflectance near 633 nm missed the measured one by 4 percentage points in the median, but by 19 to 28 in copper, TiN and AuAl₂, and in an earlier test by 38 in VN."}, "notes": ["The spectrum is that of independent particles, without local fields or spin–orbit coupling. The free electrons' damping isn't calculated, but taken as 0.1 eV. The transitions between bands are smeared by 0.1 eV, and their lifetimes, which would smooth peaks and dips, are left out.", "A reflectance is a flat surface's at normal incidence, and the colour is that of its mirror reflection in daylight. They and ε are means over polarisations. The film is free-standing and has that mean ε, and the sunlight is AM1.5G. The sphere is far smaller than the wavelength, and a value for a range is a mean over photon energy. The dip is the lowest clear local minimum from 390 to 750 nm, and its place is only rough.", "The lowest plasmon is taken as the first energy at which ε₁ rises through zero with an ε₂ under 2, or under 5 if that zero is sharp. The strongest peak of energy loss can lie far higher. Over 8 eV ε₁ often grazes zero, so the plasmon can be many eV wide, and another zero could have counted. Its energy hasn't been tested against measurement."], "values": {"unscreened_plasma_energy_of_free_electrons_eV": 3.55, "least_unscreened_plasma_energy_over_polarisations_eV": 1.38, "polarisation_of_plasmon_and_onset": "across c", "lowest_plasmon_eV": 19.1, "interband_onset_eV": null, "reflectance_percent": {"450 nm": 52, "550 nm": 53, "633 nm": 54, "650 nm": 54}, "permittivity_at_633_nm": {"ε1": 13, "ε2": 26}, "dip_in_reflectance": {"wavelength_nm": 410, "reflectance_percent": 50}, "interband_ε2": {"0.5 eV": 5.4, "0.75 eV": 12, "1 eV": 18, "1.25 eV": 20, "1.5 eV": 31, "2 eV": 26, "3 eV": 20, "5 eV": 14}, "colour_CIELAB": {"L*": 78, "a*": 0, "b*": 1, "C*": 2}, "sunlight_absorbed_by_an_opaque_piece_percent": 46, "daylight_through_a_10_nm_film_percent": 17, "width_of_hyperbolic_range_eV": 0.26, "absorption_of_a_small_sphere_in_water_um2_per_um3": {"400 to 700 nm": 9.4, "700 to 1350 nm": 2.8}, "mean_interband_ε2_from_800_to_2500_nm": 18}, "structure": {"cell": {"a": 3.048, "c": 17.961}, "sites": [["Mo", "4f", "1/3", "2/3", 0.0652], ["Ga", "4f", "1/3", "2/3", 0.6817], ["C", "2a", 0, 0, 0]], "relaxed_in": "r²SCAN", "starting_structure": "a calculated one from the Materials Cloud three-dimensional crystals database, as copied in the data set Massive Atomic Diversity"}, "ground_state": {"method": "r²SCAN", "program": "dft", "energy_above_hull_meV_per_atom": 22, "magnetic_order": "none"}, "notes_on_the_results": {"notes": ["The free electrons' plasma energy is 3.55 eV (4.2 across c and 1.4 along c). The plasmon is given for light polarised across c, where the crystal conducts best. That polarisation's ε₁ first rises through zero at 0.66 eV, but with an ε₂ of 16 that is too damped to count as a plasmon. The lowest zero that is sharp, or has little loss, is the plasmon at 19.10 eV.", "Up to 8 eV, the mean ε₂ of the transitions between bands has local peaks of 31 at 1.5 eV and 13 at 6.0 eV. For light polarised across c, the ε₂ of the transitions between bands is already over 1 at 0.3 eV, the lowest energy that is looked at, so no onset is given. A clear window, in which it stays under 1 just above the plasmon, is looked for only where the plasmon lies under 5 eV.", "At 633 nm, depending on the polarisation, it reflects 55% across c and 53% along c, a contrast of 2 points.", "The absorption of a small sphere of it in water has no strong, clear peak between 0.5 and 5 eV, but rises to 37 μm² per μm³ by 5 eV. The sphere's plasmon needs ε₁ near −3.5 and a small ε₂.", "From 0.3 eV, the lowest energy that is looked at, to 0.56 eV the crystal is hyperbolic: ε₁ is negative for one polarisation and positive for another, and in both larger in size than ε₂. The loss matters least at 0.35 eV, where ε is −101 + 46i across c and 16 + 6.9i along c. Its upper end is set by the negative ε₁, where ε is −15 + 17i across c."]}, "run_times": {"this_property": ["r²SCAN single point with independent-particle optics (10 atoms, 588 k-points, 65 empty bands): 33 min on 4 vCPUs (AMD EPYC)."]}}